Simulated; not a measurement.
{"formula": "La2Co2Ag", "space_group": "Cmmm", "property": "plasma frequency and Fermi velocity", "method": {"name": "r²SCAN", "program": "The DFT code and BoltzTraP2 26.3.1", "known_error": "In our tests on 28 metals, its plasma frequencies missed the measured ones by 13% in the median and were mostly too high, most of all in the magnets Fe and FeSn, at 1.7 and 2.6 times the measured."}, "notes": ["BoltzTraP2 interpolated the bands from 430 irreducible k-points. The sums over the Fermi surface are at 300 K, without spin–orbit coupling. The plasma frequency is Drude's, unscreened. All electrons are taken to have one mean free path λ, which isn't calculated. Correlations that make electrons heavier are left out.", "These are the figures of the magnetic order that is given, and can change much with that order.", "The remaining notes are on the crystal's structure and ground state.", "r²SCAN puts the magnetic metals Cr, Fe and Co too low in energy beside many of their compounds, so one that has been made can seem unstable, most of all where that element is among its competing phases.", "r²SCAN can give a metal moments that are too large, or that the real one lacks, and can choose the wrong order."], "values": {"plasma_frequency_eV": 2.62, "rms_fermi_velocity_1e5_m_per_s": 3.36, "resistivity_times_mean_free_path_1e-16_ohm_m2": 26.2, "lowest_plasma_frequency_eV": 2.15, "highest_plasma_frequency_eV": 2.99, "resistivity_times_mean_free_path_along_best_axis_1e-16_ohm_m2": 20.6, "resistivity_times_mean_free_path_along_worst_axis_1e-16_ohm_m2": 37.9}, "structure": {"cell": {"a": 3.945, "b": 14.193, "c": 4.057}, "sites": [["La", "4i", 0, 0.1316, 0], ["Co", "4j", 0, 0.2879, 0.5], ["Ag", "2c", 0.5, 0, 0.5]], "relaxed_in": "r²SCAN", "starting_structure": "a calculated one from the Alexandria database"}, "ground_state": {"method": "r²SCAN", "program": "dft", "energy_above_hull_meV_per_atom": 49, "magnetic_order": "antiferromagnetic"}, "notes_on_the_results": {"notes": ["The plasma frequency is 2.99 eV along a, 2.65 along b and 2.15 along c, with a root mean square of 2.62. On their own k-mesh, these sums have 0.53 states per eV and atom at the Fermi level.", "The resistivity times λ is 20.6 × 10⁻¹⁶ Ω m² along a, 25.2 along b and 37.9 along c, with a harmonic mean of 26.2."]}, "run_times": {"this_property": ["r²SCAN single point with band energies, 5 runs (10 atoms, 400 k-points, spin-polarised): from 28 s (bands at 81 k-points) to 40 s (bands at 320 k-points) on 16 vCPUs (AMD EPYC), summing to 2.9 min.", "BoltzTraP2, band interpolation and Boltzmann transport, 3 runs (10 atoms): from 5 s (12 bands, 81 irreducible k-points) to 6 s (14 bands, 430 irreducible k-points) on 4 vCPUs (AMD EPYC), summing to 16 s.", "Together these used 48 vCPU-minutes."]}}